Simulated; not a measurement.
{"formula": "BaLa2MgO5", "space_group": "Immm", "property": "effective masses", "method": {"name": "r²SCAN without spin–orbit coupling or phonons, as the bare bands' conductivity masses, averaged over each edge's carriers at 300 K", "program": "The DFT code and BoltzTraP2 26.3.1", "known_error": "We have no test on bands as narrow as its holes', whose masses depend strongly on the functional, and whose real carriers often hop as small polarons, while in our tests the electrons' masses of 12 semiconductors were 8% off HSE06's."}, "notes": ["A carrier's mass is the harmonic mean over directions.", "The distance to the next band is the least at one k-point, among the states within 0.1 eV of the edge.", "Coordinates of k are in the reciprocal axes of the conventional cell.", "The remaining notes are on the crystal's structure and ground state.", "The gap in r²SCAN is typically 20 to 30% too narrow, by our tests."], "values": {"electron_mass_mₑ": 0.92, "electron_masses_by_direction_mₑ": {"along c": 0.58, "along b": 0.97, "along a": 2.0}, "electron_density_of_states_mass_mₑ": 0.99, "effective_density_of_conduction_states_at_300_K_per_cm3": 2.5e+19, "conduction_bottom_at": "zone-boundary point k = (0, 0, 1)", "distance_to_the_next_conduction_band_eV": 1.78, "hole_mass_mₑ": 3.1, "hole_masses_by_direction_mₑ": {"along b": 2.9, "along c": 3.0, "along a": 3.5}, "hole_density_of_states_mass_mₑ": 5.2, "effective_density_of_valence_states_at_300_K_per_cm3": 2.9e+20, "valence_top_at": "near k = (0, 0.28, 0)", "distance_to_the_next_valence_band_eV": 0.17}, "structure": {"cell": {"a": 3.89, "b": 6.054, "c": 11.904}, "sites": [["Ba", "2a", 0, 0, 0], ["La", "4j", 0.5, 0, 0.2959], ["Mg", "2c", 0.5, 0.5, 0], ["O", "2d", 0.5, 0, 0.5], ["O", "8l", 0, 0.241, 0.3584]], "relaxed_in": "r²SCAN", "starting_structure": "a calculated one, made by putting other elements into a structure from the Materials Project or the Crystallography Open Database and relaxing it with the learned potential PET-OMat"}, "ground_state": {"method": "r²SCAN", "program": "dft", "energy_above_hull_meV_per_atom": 20, "magnetic_order": "none"}, "run_times": {"this_property": ["r²SCAN single point with band energies, 2 runs (9 atoms, 64 k-points): 8 s (bands at 1 k-point) and 15 s (bands at 77 k-points) on 4 vCPUs (AMD EPYC).", "r²SCAN single point with band energies, 4 runs (9 atoms, 64 k-points): from 10 s (bands at 320 k-points) to 14 s (bands at 290 k-points) on 16 vCPUs (AMD EPYC), summing to 49 s.", "BoltzTraP2, band interpolation and Boltzmann transport (9 atoms, 5 bands, 575 irreducible k-points): 11 s on 4 vCPUs (Intel Xeon).", "Together these used 15 vCPU-minutes."]}}